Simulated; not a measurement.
{"formula": "BaSnO3", "space_group": "Pm-3m", "property": "point defect", "of": {"defect": "Sn vacancy"}, "method": {"name": "HSE06 supercell at one k-point, with the atoms relaxed from where r²SCAN left them after a search in PBEsol, and corrected for its size, with r²SCAN's changes of energy in a larger supercell of 130 atoms", "program": "VASP 6.6.1, with our DFT code for the band gap and the permittivities, and pydefect 0.10.1 for the correction", "known_error": "This sort of defect wasn't checked systematically, but donors' levels deeper than 0.1 eV were 0.3 eV from measured ones on average, and anion vacancies' 0.5 eV; those tests had no larger supercell and no relaxation in the hybrid."}, "notes": ["At a charge of −2 or above, the vacancy's holes can bond the anions around it in many ways. So further starting structures brought those anions together, or moved one towards the empty site. The most promising new structures, if any, were also relaxed in r²SCAN, and count where it finds them clearly lower. A still lower one isn't ruled out.", "Each charge's spin was chosen at a k-point that splits degenerate levels, and in PBEsol unless another came close there, so a higher one may be the true one. Only the nearest neighbours are listed, so longer bonds may be left out.", "The remaining notes are on the crystal's structure and ground state.", "The gap of an oxide of Zn, Cd, In or tetravalent Sn in r²SCAN is often half the real one."], "caution": "Some of these results are doubtful; see the notes after them.", "values": {"host_band_gap_eV": 2.51, "stable_charges": null, "transition_levels": [{"charges": "+4/+3", "above_valence_band_eV": 0.31, "below_conduction_band_eV": 2.2}, {"charges": "+3/+2", "above_valence_band_eV": null, "below_conduction_band_eV": null}, {"charges": "+2/+1", "above_valence_band_eV": null, "below_conduction_band_eV": null}, {"charges": "+1/-1", "above_valence_band_eV": 1.4, "below_conduction_band_eV": 1.11}, {"charges": "-1/-4", "above_valence_band_eV": 1.55, "below_conduction_band_eV": 0.96}]}, "structure": {"cell": {"a": 4.131}, "sites": [["Ba", "1a", 0, 0, 0], ["Sn", "1b", 0.5, 0.5, 0.5], ["O", "3c", 0, 0.5, 0.5]], "relaxed_in": "r²SCAN", "starting_structure": "a measured one from the Crystallography Open Database"}, "ground_state": {"method": "r²SCAN", "program": "our DFT code", "energy_above_hull_meV_per_atom": 0, "magnetic_order": "none"}, "notes_on_the_results": {"notes": ["Charges from +4 to −4 were calculated, in a supercell of 60 atoms whose images lie 10.1 Å apart. There, at one mean-value k-point, away from Γ, VASP relaxed 65 defect structures with PBEsol, and then, with r²SCAN, the best at each charge that the defect held. A relaxation stops, often at its first step in the second functional, once it is predicted to gain under 4 meV more in the first or 8 meV in the second, and that gain is counted. One that runs out of steps may have up to 50 meV left. The size correction (after Kumagai and Oba) uses a static permittivity of 18.3.", "VASP then relaxed the perfect cell and nine of the defect's structures in HSE06, on the same lattice. The perfect cell's atoms hardly moved. The valence-band top is the perfect cell's highest level, moved by r²SCAN's step from its k-point to the true top, and the gap of 2.5 eV is HSE06's by our DFT code. These values leave out spin–orbit coupling, which hardly changes the ground state's gap.", "The study in r²SCAN has these doubts. The closed shell at a charge of +2 came out unstable beside a stable open one, from whose structure it wasn't started. So a lower form or spin of it may have been missed, and its energy and levels aren't settled. That charge may be the lowest in mid-gap, so the energy there isn't settled. The hybrid started only from its structures, so a level beside a charge of +2 isn't settled here either.", "With r²SCAN, VASP also relaxed the states that are stable or nearly so in a larger supercell, of 130 atoms whose images lie 13.1 Å apart, and corrected them likewise. That changed their energies by +0.36 eV at +4, +0.31 eV at +3, +0.21 eV at +2, +0.21 eV at +1, +0.07 eV at 0, −0.01 eV at −1, −0.11 eV at −2, −0.23 eV at −3 and −0.48 eV at −4. HSE06 wasn't run in that cell, and its energies at those charges are given the same changes. A still larger cell might move a level by up to as much again, either way.", "As the Fermi level rises through the gap, the defect's charge seems to go from +4 to +3, then +2, then +1, then −1, then −4. (+4/+3) lies 0.31 eV above the valence-band top and 2.20 eV below the conduction-band bottom. (+3/+2) isn't settled, and came out 0.92 eV above the valence-band top and 1.59 eV below the conduction-band bottom. (+2/+1) isn't settled, and came out 0.94 eV above the valence-band top and 1.57 eV below the conduction-band bottom. (+1/−1) lies 1.40 eV above the valence-band top and 1.11 eV below the conduction-band bottom. It takes more than one electron at once, but there the charge 0 lies 0.07 eV higher, so near that a negative U isn't shown. (−1/−4) lies 1.55 eV above the valence-band top and 0.96 eV below the conduction-band bottom. It takes more than one electron at once (negative U), and there the charge −2 lies 0.65 eV higher and −3 lies 0.55 eV higher.", "Counting from the valence-band top, the study from r²SCAN's energies, in the same gap, has (+4/+3) at 0.56 eV; (+3/+1) at 0.86 eV; (+1/0) at 1.32 eV; (0/−3) at 1.49 eV; (−3/−4) at 1.62 eV. Not all of that study's levels are settled.", "At a charge of −4, its 6 nearest O (at first 2.07 Å away) move about 0.2 Å outwards. At a charge of −1, with one unpaired electron and 88% of the atoms' spin on two O, one O atom nearby moves 1.7 Å, and then has 1 O at 1.32 Å. At a charge of +1, with one unpaired electron and 93% of the atoms' spin on three O, one O atom nearby moves 1.7 Å towards the site, and then has 2 O at 1.33 Å. At a charge of +2, one O atom nearby moves 2.1 Å, into the empty site, and then has 2 O at 1.39 to 1.46 Å, while one other O atom moves 1.6 Å, and 4 atoms have between them formed 3 O–O bonds of 1.39 to 1.46 Å. At a charge of +3, with one unpaired electron and 85% of the atoms' spin on two O, one O atom nearby moves 1.7 Å, and then has 2 O at 1.41 to 1.45 Å, while one other O atom moves 1.6 Å, and 5 atoms have between them formed 3 O–O bonds of 1.33 to 1.45 Å.", "The defect's own relaxation in HSE06 gained 0.09 eV at +4, 0.12 eV at +3, 0.09 eV at +2, 0.22 eV at +1, 0.11 eV at 0, 0.09 eV at −1, 0.35 eV at −2, 0.02 eV at −3 and 0.03 eV at −4.", "The following capture's numbers are only for information, and aren't settled, since one of its two states isn't counted as stable. At a charge of −1 the defect can capture a hole from the valence-band top, which frees 1.33 eV. The atoms then move, by 3.9 amu^½ Å in mass-weighted distance, and give 1.07 eV to phonons, so the emission peaks at 0.26 eV. Of that relaxation, 0.33 eV is the correction for the cell's size, mostly for the ions' polarisation beyond it. The motion and its forces are only those within the cell. By the forces that set off that motion, the phonons' mean energy is 56 meV, and so the Huang–Rhys factor is 19. That makes the band 0.58 eV wide at half its height in the cold, and 0.65 eV at 300 K. The two states' parabolas cross 0.02 eV up, which is the classical barrier to capture without light. Any error in HSE06's gap passes into these energies. This capture is at the level (0/−1), 1.33 eV above the valence-band top and 1.18 eV below the conduction-band bottom. That isn't among the levels above, since the state at a charge of 0 misses being stable by 0.07 eV where it comes nearest. In that state, with two unpaired electrons and 87% of the atoms' spin on two O, one O atom nearby moves 1.4 Å towards the site, and then has 1 O at 1.22 Å.", "HSE06 often makes so wide a gap too narrow, by a few tenths of an eV or, in the widest, by over 2 eV, so levels may lie further from one edge or both than is given, and one just inside the true gap may be missed."]}, "run_times": {"this_property": ["Our DFT code, r²SCAN single point (5 atoms, 128 k-points): 4 s on 4 vCPUs (AMD EPYC).", "Our DFT code, HSE06 single point (5 atoms, 128 k-points): 8 s on 16 vCPUs (AMD EPYC).", "Our DFT code, r²SCAN single point with band energies (5 atoms, 256 k-points, bands at 4 k-points): 4 s on 4 vCPUs (AMD EPYC).", "Our DFT code, r²SCAN DFPT Γ-point phonons, permittivity and Born charges with their ground state (5 atoms, 256 k-points, further k-points of its own for the field's response): 19 s on 4 vCPUs (AMD EPYC).", "pydefect, finite-size charge corrections, 85 runs: 2 to 4 s each on 4 vCPUs, summing to 3.4 min.", "Its runs, timed or not, include those on the perfect crystal, and the semilocal search for the defect's structures."]}}